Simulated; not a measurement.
{"material": "amorphous Ga₄₄In₂₈Zn₁₇Sn₁₁ oxide", "family": "amorphous oxide semiconductors", "design": {"base": "Ga", "second": "In", "second_percent": 28, "third": "Zn", "third_percent": 17, "fourth": "Sn", "fourth_percent": 11}, "nominal_atomic_percent": {"Ga": 17.81, "In": 11.34, "O": 59.51, "Sn": 4.45, "Zn": 6.88}, "method": "One cell of this glass, which learned potentials quenched from the melt and DFT then relaxed. One cell's values scatter about the glass's. Springs kept the hot anions from pairing. So fast a quench leaves more disorder than a real glass has, and the composition may really crystallise or unmix. VASP then calculated the cells in r²SCAN+rVV10 at one k-point, without spin. A cell counts as relaxed if no force is over 0.15 eV/Å. A learned potential proposes how the ions follow a strain or a field, and directions in which it slides are pinned. That can leave one cell's modulus a fifth too high. The moduli are Voigt's averages, an upper bound. Neighbours are counted within 1.32 times the cation's usual distance to its three nearest anions, and their means are over the cations. The mean bond length averages each kind of bond's median. The formation energy is from the elements' crystals and molecules, whose runs had their own cutoff and k-meshes, with no correction. The electrons' responses are plain r²SCAN's. ε∞ is from our DFT code, by perturbation theory on a 3×3×3 mesh, with the cells as VASP had relaxed them. The ions' part of κ is VASP's, with Born charges from a finite field at one k-point. The spectrum is VASP's, of independent electrons on a 3×3×3 mesh, with the empty bands raised by HSE06's shift. Tauc's line is fitted where α is 30,000 to 200,000 per cm, and no gap is given where it ends well below the cells' lowest transitions. The index is at 633 nm, from our DFT code's ε∞, with that spectrum's dispersion.", "check_against_measurements": {"summary": "Against measurements on dense films and bulk glasses of oxides and oxynitrides, this method's mean error, and its root-mean-square error in a change, were: density 1% low and 5% (45 cases); Young's modulus 18% low and 21% (29 cases); index 1% high and 3% (34 cases); dielectric constant κ 3% low and 37% (76 cases); Tauc gap 13% low and 23% (31 cases, and 1 with no value). Over amorphous materials of all sorts, they were 1% high and 2% for 50 bond lengths, and 1% high and 13% for 53 coordination numbers. No formation energy or thermal conductivity was compared. Those cases had ε∞ from VASP's finite field at one k-point, so the index and κ with our DFT code's ε∞ haven't been compared with measurements.", "properties": {"density": {"bar": "met", "least_change_taken_as_resolved": "12%"}, "Young's modulus": {"bar": "missed, with an error in a change of 21% (23% among films), against a bar of 11% and 64% for predicting no change", "least_change_taken_as_resolved": "26%"}, "refractive index": {"bar": "missed, with an error in a change of 4.1% among films, against a bar of 3.5% and 19% for predicting no change", "least_change_taken_as_resolved": "7%"}, "dielectric constant κ": {"bar": "missed, with an error in a change of 37% (45% among films), against a bar of 15% and 90% for predicting no change", "least_change_taken_as_resolved": "57%"}, "mean bond length": {"bar": "missed, with an error in a change of 2.7% among films, against a bar of 2% and 22% for predicting no change", "least_change_taken_as_resolved": "4%"}, "mean coordination number": {"bar": "missed, with an error in a change of 13% (15% among films), against a bar of 10% and 69% for predicting no change", "least_change_taken_as_resolved": "17%"}}}, "atoms_in_the_cell": {"Ga": 17, "In": 11, "O": 59, "Sn": 5, "Zn": 7}, "density_g_per_cm3": 5.876, "youngs_modulus_gpa": 111.112, "mean_coordination": 5.0, "mean_bond_length_angstrom": 2.011, "formation_energy_ev_per_atom": -1.837, "static_dielectric_constant": 12.39, "refractive_index": 2.032, "bulk_modulus_gpa": 105.335, "shear_modulus_gpa": 41.955, "electronic_dielectric_constant": 3.954, "hse06_gap_between_levels_at_gamma_ev": 2.598, "failures": [], "structure_from_the_learned_potential": {"cubic_cell_side_angstrom": 10.818, "positions_angstrom": {"Ga": [[5.185, 5.594, 6.4], [7.352, 3.294, 5.931], [8.964, 5.475, 3.563], [2.726, 5.4, 0.112], [4.545, 7.729, 1.768], [1.038, 5.849, 2.59], [6.128, 3.612, 2.364], [1.904, 7.756, 5.214], [2.725, 7.872, 9.366], [0.992, 2.125, 7.351], [8.061, 4.74, 0.604], [5.716, 1.223, 7.622], [8.338, 6.94, 9.054], [0.367, 0.996, 1.771], [9.677, 4.69, 6.839], [5.674, 7.326, 10.124], [3.754, 5.543, 3.67]], "In": [[7.838, 0.474, 2.976], [10.223, 2.779, 4.1], [10.005, 8.861, 3.471], [7.619, 9.663, 0.118], [0.214, 3.48, 10.098], [10.657, 10.689, 9.37], [8.262, 2.08, 9.115], [10.768, 8.108, 7.302], [10.719, 7.154, 0.142], [2.967, 1.833, 10.06], [1.844, 0.455, 4.547]], "O": [[0.142, 8.318, 5.222], [0.523, 10.448, 0.498], [2.394, 6.071, 9.131], [1.674, 0.7, 8.733], [4.429, 4.777, 7.882], [1.876, 8.984, 8.174], [0.85, 10.217, 3.03], [6.212, 2.509, 9.014], [3.703, 3.837, 10.533], [10.356, 2.05, 8.61], [2.835, 9.369, 5.499], [6.206, 1.889, 3.039], [4.476, 8.337, 9.116], [3.685, 1.491, 1.204], [10.788, 1.442, 5.758], [1.876, 7.887, 0.19], [6.307, 4.084, 0.576], [2.502, 1.303, 6.354], [3.734, 9.372, 1.793], [8.677, 10.113, 4.612], [5.018, 6.842, 3.272], [9.039, 6.456, 7.298], [7.546, 0.692, 7.539], [10.743, 7.29, 2.21], [10.542, 4.671, 3.019], [6.257, 8.065, 0.956], [8.344, 7.152, 4.002], [8.52, 9.345, 2.033], [6.549, 5.871, 9.312], [7.153, 8.406, 9.202], [6.003, 9.791, 3.481], [9.004, 3.505, 10.507], [5.917, 7.311, 6.48], [5.679, 2.433, 6.216], [1.312, 2.087, 3.267], [4.268, 0.77, 8.758], [3.545, 5.282, 5.578], [4.567, 3.85, 3.339], [1.507, 6.717, 6.712], [1.953, 3.325, 8.596], [3.908, 0.651, 3.943], [9.569, 1.563, 2.473], [10.062, 10.086, 7.424], [2.247, 6.786, 3.718], [0.81, 5.242, 0.262], [9.984, 8.043, 9.258], [8.259, 1.954, 4.97], [8.731, 6.332, 10.802], [9.122, 4.439, 5.095], [8.79, 0.314, 10.14], [5.032, 10.294, 6.775], [7.778, 4.591, 2.466], [8.34, 3.615, 7.5], [1.249, 2.288, 0.589], [0.598, 4.081, 6.672], [6.525, 0.295, 1.056], [6.621, 4.946, 5.485], [4.244, 6.521, 0.359], [2.606, 4.945, 2.082]], "Sn": [[5.41, 4.202, 9.57], [3.031, 10.52, 7.511], [9.019, 0.441, 6.178], [4.883, 0.235, 2.154], [2.359, 5.001, 7.398]], "Zn": [[5.813, 8.772, 7.707], [1.837, 9.388, 1.431], [7.047, 8.204, 2.904], [2.669, 2.938, 2.094], [4.723, 9.791, 4.901], [4.802, 2.264, 4.562], [7.595, 6.719, 5.753]]}}, "structure_relaxed_by_dft": {"cubic_cell_side_angstrom": 10.789, "positions_angstrom": {"Ga": [[5.174, 5.603, 6.378], [7.325, 3.295, 5.914], [8.952, 5.468, 3.558], [2.707, 5.388, 0.11], [4.538, 7.701, 1.76], [1.043, 5.842, 2.576], [6.102, 3.598, 2.37], [1.91, 7.737, 5.209], [2.706, 7.85, 9.349], [1.0, 2.113, 7.322], [8.042, 4.73, 0.619], [5.693, 1.222, 7.604], [8.305, 6.919, 9.024], [0.367, 0.987, 1.759], [9.661, 4.666, 6.833], [5.663, 7.32, 10.082], [3.753, 5.529, 3.655]], "In": [[7.809, 0.468, 2.969], [10.199, 2.775, 4.086], [9.964, 8.837, 3.472], [7.613, 9.634, 0.121], [0.21, 3.472, 10.056], [10.628, 10.634, 9.339], [8.232, 2.074, 9.104], [10.73, 8.076, 7.278], [10.678, 7.151, 0.15], [2.956, 1.817, 10.034], [1.84, 0.458, 4.537]], "O": [[0.148, 8.301, 5.206], [0.527, 10.393, 0.488], [2.372, 6.05, 9.099], [1.663, 0.692, 8.696], [4.423, 4.789, 7.866], [1.842, 8.96, 8.163], [0.847, 10.186, 3.03], [6.182, 2.508, 8.996], [3.679, 3.815, 10.503], [10.318, 2.05, 8.566], [2.84, 9.346, 5.516], [6.183, 1.871, 3.041], [4.454, 8.338, 9.078], [3.669, 1.481, 1.199], [10.774, 1.419, 5.729], [1.886, 7.826, 0.225], [6.279, 4.09, 0.58], [2.528, 1.309, 6.335], [3.727, 9.344, 1.779], [8.644, 10.083, 4.608], [5.052, 6.81, 3.261], [9.03, 6.441, 7.281], [7.522, 0.688, 7.522], [10.697, 7.271, 2.215], [10.533, 4.65, 3.021], [6.252, 8.045, 0.945], [8.342, 7.148, 3.999], [8.505, 9.323, 2.024], [6.545, 5.86, 9.263], [7.135, 8.406, 9.161], [5.99, 9.749, 3.465], [8.981, 3.492, 10.489], [5.901, 7.327, 6.443], [5.645, 2.45, 6.21], [1.31, 2.086, 3.258], [4.256, 0.742, 8.756], [3.524, 5.271, 5.561], [4.53, 3.823, 3.342], [1.499, 6.69, 6.699], [1.956, 3.317, 8.564], [3.888, 0.635, 3.928], [9.536, 1.56, 2.465], [10.028, 10.051, 7.393], [2.263, 6.799, 3.689], [0.784, 5.23, 0.258], [9.951, 8.05, 9.242], [8.237, 1.951, 4.961], [8.704, 6.326, 10.779], [9.097, 4.423, 5.091], [8.772, 0.317, 10.114], [5.033, 10.288, 6.745], [7.755, 4.575, 2.48], [8.301, 3.616, 7.5], [1.237, 2.274, 0.574], [0.611, 4.059, 6.623], [6.5, 0.293, 1.034], [6.601, 4.948, 5.447], [4.25, 6.486, 0.342], [2.608, 4.94, 2.067]], "Sn": [[5.386, 4.203, 9.554], [3.027, 10.476, 7.488], [8.992, 0.444, 6.164], [4.868, 0.232, 2.145], [2.363, 4.983, 7.37]], "Zn": [[5.824, 8.783, 7.684], [1.828, 9.345, 1.456], [7.016, 8.147, 2.893], [2.662, 2.931, 2.086], [4.728, 9.757, 4.888], [4.768, 2.243, 4.565], [7.589, 6.709, 5.742]]}}, "run_times": ["r²SCAN response to a field in our DFT code, 4 runs (99 to 101 atoms): 26 to 33 s each on one H100."]}